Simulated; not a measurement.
{"formula": "La4As3", "space_group": "I-43d", "property": "vacancy", "of": {"defect": "La vacancy", "charge": 0}, "method": {"name": "r²SCAN+rVV10 supercell, relaxed in a fixed cell", "program": "dft", "known_error": "In 25 pure metals the vacancy's energy was 0.3 eV from the measured one on average and up to 1.1 eV off; no alloy or metallic compound was checked, and of magnetic compounds only two oxides, whose O vacancies were 0.3 and 0.9 eV too high."}, "notes": ["It is in a supercell of 56 atoms that repeats every 13.0 Å.", "Its cell was run without spin, so no moment was looked for."], "caution": "Some of these results are doubtful; see the notes after them.", "values": {"formation_energy_with_its_atom_put_in_its_element_eV": 2.01, "the_same_with_no_atom_moved_eV": 2.64, "element_as": "double hcp La (space group P6_3/mmc)", "change_of_net_moment_muB": null}, "structure": {"cell": {"a": 9.18}, "sites": [["La", "16c", 0.0678, 0.0678, 0.0678], ["As", "12a", 0.375, 0, 0.25]], "relaxed_in": "r²SCAN+rVV10", "starting_structure": "a calculated one from the Materials Project"}, "ground_state": {"method": "r²SCAN+rVV10", "program": "dft", "energy_above_hull_meV_per_atom": 21, "magnetic_order": "none"}, "notes_on_the_results": {"notes": ["Relaxing moves the nearest atoms: 6 As by 0.11 Å outwards on average; 3 La by 0.30 Å inwards.", "A learned potential (PET-OMat) gave DFT its first guess, and found no other low minimum by pushing the atoms around this vacancy. From the undistorted crystal, DFT reached the same energy.", "The crystal lies above a mixture that has elemental La, so La's chemical potential in it may be above the element's, which would raise the energy by as much."]}, "run_times": {"this_property": ["The learned potential PET-OMat, relaxations of a supercell with a vacancy (55 atoms, 1 defect position): 35 s on 16 vCPUs (AMD EPYC).", "r²SCAN+rVV10 relaxation in a fixed cell, 3 runs (16 k-points): from 46 s to 74 s (both of those: 55 atoms, 5 steps) on 16 vCPUs (Intel Xeon), summing to 3.0 min.", "r²SCAN+rVV10 single point, 3 runs: from 22 s (14 atoms, 500 k-points) to 6.4 min (55 atoms, 5×5×5 k-mesh) on 16 vCPUs (Intel Xeon), summing to 7.7 min.", "r²SCAN+rVV10 single point (14 atoms, 4×4×4 k-mesh): 17 s on 4 vCPUs (Intel Xeon).", "Together these used 3.0 vCPU-hours.", "Its runs, timed or not, include those on the perfect crystal, but not any shared ones behind its element's energy."]}}